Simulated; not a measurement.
{"material": "amorphous Zr₄₆Zn₃₀Hf₁₄Ta₁₀ oxide", "nominal_atomic_percent": {"Hf": 5.09, "O": 63.64, "Ta": 3.64, "Zn": 10.91, "Zr": 16.73}, "how_its_cells_were_made": "The learned potential PET-MAD-S 1.6 cooled 6 melts of about 101 atoms (starting temperature 3300 to 4100 K) at 72 to 91 K/ps, with its pressure corrected to DFT's, to 45% of their starting temperature, and then to 300 K in a few ps. VASP, in r²SCAN+rVV10 without spin, then relaxed each glass's atoms and volume at 0 K. Springs kept the hot anions from pairing. So fast a quench leaves more disorder than a real glass has, and the composition may really crystallise or unmix.", "cell": "Number 4 of 6. One cell's values scatter about the glass's.", "atoms_in_the_cell": {"Hf": 5, "O": 65, "Ta": 4, "Zn": 11, "Zr": 17}, "structure": {"method": "A learned potential's quench, last relaxed in r²SCAN+rVV10 by our DFT code.", "cubic_cell_side_angstrom": 10.685, "positions_angstrom": {"Hf": [[4.62, 1.28, 0.63], [6.52, 5.15, 6.13], [6.39, 6.37, 0.97], [7.7, 7.93, 4.0], [7.46, 9.61, 9.86]], "O": [[8.19, 6.23, 10.32], [7.93, 6.5, 2.35], [10.29, 10.49, 7.29], [4.79, 5.7, 4.93], [10.05, 2.82, 0.7], [3.63, 2.68, 7.3], [1.64, 8.89, 9.54], [7.12, 8.27, 0.6], [10.24, 6.89, 3.52], [7.94, 5.56, 7.55], [8.72, 9.02, 2.63], [8.88, 0.43, 10.18], [7.73, 4.21, 1.23], [9.1, 8.56, 5.37], [10.4, 5.73, 1.31], [5.36, 5.34, 10.08], [3.53, 7.77, 8.26], [2.47, 5.68, 7.09], [5.61, 1.24, 5.26], [1.27, 1.25, 10.22], [4.71, 10.21, 6.92], [0.69, 1.91, 3.31], [2.0, 6.62, 4.42], [1.0, 2.04, 5.99], [2.51, 6.24, 1.99], [1.8, 3.86, 1.7], [2.66, 1.03, 1.79], [10.53, 7.06, 7.05], [2.27, 0.43, 7.95], [10.56, 5.93, 9.25], [4.84, 2.35, 2.39], [8.94, 3.29, 6.0], [9.39, 8.59, 10.06], [8.34, 3.32, 9.42], [3.07, 8.7, 2.54], [0.02, 0.26, 1.57], [3.2, 3.44, 4.55], [5.67, 9.01, 9.05], [9.3, 0.87, 4.86], [6.25, 3.46, 7.36], [5.3, 10.45, 3.05], [4.92, 5.28, 2.12], [0.71, 9.65, 4.4], [6.69, 9.32, 5.27], [6.39, 0.19, 0.48], [1.37, 3.42, 8.28], [6.62, 3.71, 4.35], [3.75, 9.87, 0.17], [8.0, 1.6, 2.48], [3.36, 3.0, 10.45], [4.59, 7.38, 0.62], [7.98, 8.79, 7.92], [4.11, 8.34, 5.04], [0.69, 4.39, 5.03], [7.37, 0.85, 7.59], [9.8, 3.9, 3.34], [7.73, 6.06, 4.81], [5.67, 6.71, 7.17], [6.05, 2.58, 10.6], [0.6, 8.56, 1.17], [5.84, 7.72, 2.96], [3.02, 0.29, 4.78], [4.42, 1.05, 9.14], [2.44, 6.21, 10.12], [1.72, 8.67, 6.67]], "Ta": [[2.51, 2.16, 8.89], [1.0, 2.1, 1.45], [4.76, 10.11, 4.81], [10.26, 2.67, 4.86]], "Zn": [[5.06, 6.99, 9.1], [6.41, 3.97, 9.29], [1.68, 10.05, 2.77], [8.27, 2.68, 7.63], [6.38, 1.69, 3.5], [9.3, 0.15, 3.0], [6.13, 8.61, 7.09], [3.18, 1.83, 3.55], [3.82, 6.9, 6.36], [5.45, 9.19, 1.53], [4.8, 4.03, 3.65]], "Zr": [[9.54, 4.66, 10.5], [2.59, 8.05, 0.66], [3.95, 6.97, 3.42], [8.59, 10.27, 6.38], [5.41, 1.53, 7.24], [8.96, 6.95, 8.33], [2.22, 3.86, 6.25], [7.88, 1.99, 0.52], [3.44, 4.94, 0.62], [0.41, 7.79, 5.17], [8.0, 4.61, 3.2], [1.34, 10.6, 6.17], [3.63, 9.74, 8.78], [0.08, 10.14, 10.38], [1.54, 7.0, 8.31], [0.86, 5.39, 3.12], [9.43, 7.58, 1.29]]}}, "density": {"method": "The volume that VASP's r²SCAN+rVV10 gave after the learned potential's quench.", "known_error": "It was 4% from the measured density (root mean square) in 45 oxide glasses and dense films.", "g_per_cm3": 6.71}, "thermal_conductivity": {"method": "Calculated by the harmonic theory of Allen and Feldman, in r²SCAN+rVV10 without spin, by our plane-wave PAW DFT code. That relaxed the cell's atoms again at its volume, to 0.003 eV/Å, and found its force constants by perturbation theory, at 500 eV and Γ. They were interpolated to 4×4×4 wavevectors, with the long-ranged forces of the Born charges. A mode's diffusivity sums its couplings to the others by the heat flux, and we gave that sum's delta function a Gaussian's standard deviation of 1 meV, which is four spacings of the lower half of the modes. The modes have Bose–Einstein statistics, and the structure is frozen at every temperature. Anharmonicity, the long free paths of sound waves, any electrons' heat and a film's interfaces are left out.", "known_error": "It usually reads low, and it failed its check on films. For about 55 bulk oxide glasses at room temperature, it gave a median 0.8 of the measured value, and 0.65 to 1.1 for eight in ten. About a quarter of those were measured as diffusivities, which we multiplied by our own heat capacities. For 19 oxide and nitride films the median was 0.8 too, but that range was 0.5 to 1.6, and it predicted the changes between one laboratory's films no better than assuming none. In–Zn and In–Ga–Zn oxides read 0.45 to 0.75, and no oxide of Hf or Zr could be checked. Other temperatures are nearly unchecked, and the cold values can be much lower still, as Si₃N₄'s was at 100 K.", "at_300_k_w_per_m_k": 0.951, "along_x_y_and_z_at_300_k_w_per_m_k": [0.901, 0.98, 0.971], "by_temperature_w_per_m_k": {"100 K": 0.465, "150 K": 0.655, "200 K": 0.79, "250 K": 0.885, "300 K": 0.951, "400 K": 1.03, "500 K": 1.08, "600 K": 1.1}}, "dielectric_response": {"method": "Perturbation theory in r²SCAN+rVV10 by our DFT code, on a shifted 2×2×2 mesh, with the ions' part from the harmonic modes at Γ. One soft mode can dominate that part in a cell.", "known_error": "These weren't themselves checked against measurements. In 356 oxide cells both constants were a median 2% above those of a method in VASP, whose static constant erred by about 25% against measured oxides. That one was 1.6 to 1.8 times too high for five of nine films with much La or Zr, and only 0.4 to 0.6 of the four highest measured constants, those of Nb₂O₅, SrTa₂O₆, LaLuO₃ and a bismuth borate.", "electronic_dielectric_constant": 4.62, "static_dielectric_constant": 24.7, "mean_born_charges_e": {"Hf": 5.16, "O": -2.52, "Ta": 6.16, "Zn": 2.3, "Zr": 5.17}}, "run_times": ["r²SCAN+rVV10 relaxation, perturbation theory with a field and Allen–Feldman sums in our DFT code (102 atoms): 609 s on 16 vCPUs (AMD EPYC)."]}